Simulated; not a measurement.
{"formula": "NiPd14Ag", "space_group": "Amm2", "property": "electric field gradients and quadrupole couplings", "method": {"name": "r²SCAN", "program": "our DFT code", "known_error": "In our tests on 74 crystals, none a known magnet or with a U, 83 quadrupole couplings lay typically 10% from the measured ones, but small ones can be far off, and in four salts with nearly degenerate d orbitals Fe's Mössbauer splittings were mostly 1.6 to 3 times too large."}, "notes": ["The gradients are for atoms at rest. Vzz is the tensor's principal value of largest size. A coupling is the size of eQVzz/h, for the isotope's tabulated quadrupole moment Q (Stone, IAEA, INDC(NDS)-0833, 2021). A site's number counts its element's sites in the structure's order.", "The gradient at Ni is less sure than the known error says. In our repeats of gradients over 0.3 × 10²¹ V/m² that passed our other checks, our DFT code's and VASP's sizes differed by over a quarter at 17 of 48 sites of Ni and 12 of 44 of Ir, against 4% of all others.", "The gradients are those of the magnetic state, whose order, uneven filling of the orbitals or slight distortion can give a site a gradient or an asymmetry that the structure's symmetry forbids. Where it makes a site's atoms differ, the largest is given. An NQR line leaves out the hyperfine field of that order, which would split it.", "The remaining notes are on the crystal's structure and ground state.", "r²SCAN can give a metal moments that are too large, or that the real one lacks, and can choose the wrong order."], "caution": "Some of these results are doubtful; see the notes after them.", "structure": {"cell": {"a": 9.078, "b": 5.512, "c": 9.544}, "sites": [["Ni", "2a", 0, 0, 0], ["Pd", "2b", 0.5, 0, 0.1732], ["Pd", "2b", 0.5, 0, 0.6735], ["Pd", "4c", 0.2457, 0, 0.8407], ["Pd", "4c", 0.2516, 0, 0.3392], ["Pd", "4d", 0, 0.2496, 0.255], ["Pd", "4e", 0.5, 0.2492, 0.9237], ["Pd", "8f", 0.2474, 0.2471, 0.0893], ["Ag", "2a", 0, 0, 0.5044]], "relaxed_in": "r²SCAN", "starting_structure": "a calculated one from the Alexandria database"}, "values": {"sites": {"Ni": {"Vzz_1e21_V_per_m2": -1.04, "asymmetry": 0.63, "Vzz_axis": "along b (towards a neighbouring Ag)", "isotope": "61Ni", "quadrupole_coupling_size_MHz": 4.08, "highest_NQR_line_MHz": 2.17}, "Pd1": {"Vzz_1e21_V_per_m2": -1.15, "asymmetry": 0.11, "isotope": "105Pd", "quadrupole_coupling_size_MHz": 18.3, "highest_NQR_line_MHz": 5.47}, "Pd2": {"Vzz_1e21_V_per_m2": -0.62, "asymmetry": 0.24, "isotope": "105Pd", "quadrupole_coupling_size_MHz": 9.91, "highest_NQR_line_MHz": 2.94}, "Pd3": {"Vzz_1e21_V_per_m2": -1.3, "asymmetry": 0.18, "isotope": "105Pd", "quadrupole_coupling_size_MHz": 20.7, "highest_NQR_line_MHz": 6.17}, "Pd4": {"Vzz_1e21_V_per_m2": -1.92, "asymmetry": 0.03, "isotope": "105Pd", "quadrupole_coupling_size_MHz": 30.6, "highest_NQR_line_MHz": 9.18}, "Pd5": {"Vzz_1e21_V_per_m2": -2.53, "asymmetry": 0.81, "isotope": "105Pd", "quadrupole_coupling_size_MHz": 40.4, "highest_NQR_line_MHz": 11.0}, "Pd6": {"Vzz_1e21_V_per_m2": -0.84, "asymmetry": 0.82, "isotope": "105Pd", "quadrupole_coupling_size_MHz": 13.4, "highest_NQR_line_MHz": 3.65}, "Pd7": {"Vzz_1e21_V_per_m2": -1.64, "asymmetry": 0.37, "isotope": "105Pd", "quadrupole_coupling_size_MHz": 26.2, "highest_NQR_line_MHz": 7.66}, "Ag": {"Vzz_1e21_V_per_m2": 2.58, "asymmetry": 0.47}}}, "ground_state": {"method": "r²SCAN", "program": "our DFT code", "energy_above_hull_meV_per_atom": 33, "magnetic_order": "ferromagnetic"}, "notes_on_the_results": {"notes": ["At Ni, a coarser mesh of k-points changes the gradient by 12%.", "By Löwdin's projections, Ni's d orbitals hold 8.59 electrons, and dxy + dx²−y² − (dxz + dyz)/2 − dz² is −0.07, with z along the axis of Vzz. These counts move charge from anions to cations, so they compare only between sites with like neighbours, and to about 0.03 electron. A positive imbalance makes Vzz more positive, but uneven p orbitals, which aren't counted, often outweigh it.", "The gradient at Pd1, Pd2, Pd3, Pd4, Pd5, Pd6 and Pd7 is what is left of large parts that cancel. In our repeats of gradients over 0.3 × 10²¹ V/m² that passed our other checks, our DFT code's and VASP's sizes differed by over a quarter at 3 of 36 sites of Pd and 12 of 55 of Pt.", "At Pd1, Pd2, Pd3, Pd4, Pd5, Pd6, Pd7 and Ag, a coarser mesh of k-points may change the gradient by up to a quarter, or by 0.04 × 10²¹ V/m² where it is small.", "Where the asymmetry is near 1, Vzz's sign and axis say little."]}, "run_times": {"this_property": ["Our DFT code, r²SCAN single point with electric field gradients, with its SCF unconverged, 4 runs (16 atoms, spin-polarised): from 15 min (360 k-points) to 43 min (864 k-points) on 16 vCPUs (Intel Xeon), summing to 1.9 h.", "Our DFT code, r²SCAN single point with electric field gradients, 2 runs (16 atoms, spin-polarised): 12 min (360 k-points) and 22 min (864 k-points) on 32 vCPUs (Intel Xeon).", "Our DFT code, r²SCAN single point, with its SCF unconverged (16 atoms, 1,008 k-points, spin-polarised): 32 min on 16 vCPUs (Intel Xeon).", "Our DFT code, r²SCAN single point (16 atoms, 1,008 k-points, spin-polarised): 21 min on 32 vCPUs (Intel Xeon).", "Together these used 68 vCPU-hours."]}}